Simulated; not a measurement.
{"material": "amorphous Ti₀.₉Nd₀.₁O₁.₉₅ on InGaAs₂", "family": "amorphous insulators on silicon, germanium and other cubic channels", "design": {"channel": "InGaAs2", "host": "Ti", "guest": "Nd", "share": 0.1, "nitrogen": 0}, "what": "one periodic stack of amorphous Ti₀.₉Nd₀.₁O₁.₉₅ and InGaAs₂(001), with two interfaces", "formula": "Ga24In24Nd4Ti40As40O98", "method": "A stack is periodic, with two abrupt interfaces on InGaAs₂(001), and has no native oxide, interlayer, hydrogen or fixed charge. Both of the channel's faces end in Ga and In. The insulator has just enough extra anions to take the electrons of the faces' cut bonds. The channel is an unstrained, ordered cell of eight atoms, and not a random alloy. The insulator was melted and quenched between the faces by the learned potential PET-MAD, with every mass set to 25 u, under restraints that keep the channel whole, its back bonds free of anions, the anions apart and the film unpolarised. Then r²SCAN relaxed it for up to about eight steps at one k-point, with the channel's inner planes held, and lined up the two sides by the potentials at their atoms. The insulator's edges are medians over 6 cells of the glass alone, which PET-MAD quenched and r²SCAN relaxed. They are from PBE0 with 1/ε∞ of exact exchange, in one snapshot of PET-MAD's zero-point and 300 K vibrations. The channel's edges are HSE06's at r²SCAN's lattice, with the valence edge raised as spin–orbit coupling raises r²SCAN's. The code is our DFT code, but for the channel's lattice and spin–orbit shift and the glass's ε∞, which are VASP's.", "check_against_measurements": {"summary": "This method failed its check, against internal photoemission from one group on 12 channels and photoemission from seven groups on silicon. Between channels, a change in the insulator's conduction edge over the channel's valence edge was 0.68 eV off (root mean square), where 0.5 was allowed and predicting no change gives 0.70. A change of insulator was 0.69 eV off for electrons, against 0.64, and 0.87 for holes, against 0.92. Without silica, both were about twice as far off as predicting no change. Against internal photoemission, the conduction edges of insulators other than silica lay 0.5 eV too low on silicon, on average, and 0.5 eV too high on germanium. Barriers for holes were 0.7 eV too high on average, and Al₂O₃'s and HfO₂'s on silicon 0.9 to 2.3 eV too high. Nine of the alloy channels weren't compared, SiGe among them. The channel's gap, which the barrier for electrons subtracts, is unchecked, as are the density, the permittivity and the bonds.", "properties": {}}, "known_limit": "Where our DFT code holds a lanthanide's 4f shell in the core, it uses pslibrary's PAW files with an added f projector. That projector was set by agreement with VASP, so a repeat in VASP isn't wholly independent.", "caveats": ["The potential feels no long-range field, and it sets where the ions near the interface end up, and so the interface's dipole. Melting eight pairs again in r²SCAN moved their mean barriers by up to 0.7 eV, and the standard errors leave that out.", "A stack has a gap if r²SCAN gives it over 0.3 eV at its one k-point. The others are averaged in, and the mean is unsound if they are the majority.", "The learned potential treated Nd as La. DFT has Nd with its 4f shell in the core, so the edges leave out any 4f levels.", "By our own rule, a cell is partly crystallised if its cations' strongest Bragg peak is over half a perfect crystal's. Glassy ones have 0.15 to 0.4 of it, and some lie between.", "The hybrid's gaps of these glasses can miss those of real films by about 2 eV either way. Silica's is 9.9 eV against a measured 8.9 (Afanas'ev and Stesmans, 2000)."], "this_stack": {"electron_barrier_ev": 1.465, "hole_barrier_ev": 2.55, "r2scan_gap_at_one_k_point_ev": 1.274}, "mean_of_all_stacks": {"electron_barrier_ev": 1.483, "hole_barrier_ev": 2.534, "percent_with_a_gap": 100.0}, "partly_crystallised": false, "strongest_bragg_peak_of_the_cations": 0.236, "mean_atom_of_the_channel_faces": {"bonds_to_insulator_anions": 2.312, "bonds_to_insulator_cations": 0.25, "bonds_along_the_face": 0.0, "share_with_under_four_bonds": 0.0}, "largest_force_left_ev_angstrom": 0.122, "quench_ps": 13.8, "structure_from_learned_potential": {"lattice_angstrom": [[11.782, 0.0, 0.0], [0.0, 11.782, 0.0], [0.0, 0.0, 31.041]], "sites_fractional": [["Ga", 0.9783, 0.993, 0.4624], ["In", 0.2697, 0.2916, 0.4786], ["Ga", 0.9638, 0.4918, 0.4896], ["In", 0.1974, 0.7015, 0.4761], ["Ga", 0.5337, 0.0279, 0.4628], ["In", 0.7878, 0.258, 0.4754], ["Ga", 0.4843, 0.4908, 0.4728], ["In", 0.7721, 0.7667, 0.472], ["As", 0.1105, 0.3844, 0.4301], ["As", 0.3859, 0.1417, 0.4286], ["As", 0.1122, 0.8653, 0.4281], ["As", 0.3681, 0.6208, 0.4279], ["As", 0.6201, 0.3703, 0.4319], ["As", 0.886, 0.1321, 0.4169], ["As", 0.6146, 0.867, 0.4242], ["As", 0.8874, 0.6201, 0.4288], ["Ga", 0.0123, 0.2582, 0.3783], ["In", 0.2532, 0.0027, 0.382], ["Ga", 0.9978, 0.7449, 0.3788], ["In", 0.2434, 0.4934, 0.3785], ["Ga", 0.5042, 0.2524, 0.3796], ["In", 0.745, 0.9963, 0.3774], ["Ga", 0.4925, 0.7456, 0.3798], ["In", 0.7473, 0.5001, 0.3814], ["As", 0.1151, 0.125, 0.3321], ["As", 0.385, 0.375, 0.3321], ["As", 0.1151, 0.625, 0.3321], ["As", 0.385, 0.875, 0.3321], ["As", 0.6151, 0.125, 0.3321], ["As", 0.885, 0.375, 0.3321], ["As", 0.6151, 0.625, 0.3321], ["As", 0.885, 0.875, 0.3321], ["Ga", 0.0, 0.0, 0.2847], ["In", 0.25, 0.25, 0.2847], ["Ga", 0.0, 0.5, 0.2847], ["In", 0.25, 0.75, 0.2847], ["Ga", 0.5, 0.0, 0.2847], ["In", 0.75, 0.25, 0.2847], ["Ga", 0.5, 0.5, 0.2847], ["In", 0.75, 0.75, 0.2847], ["As", 0.1151, 0.375, 0.2372], ["As", 0.385, 0.125, 0.2372], ["As", 0.1151, 0.875, 0.2372], ["As", 0.385, 0.625, 0.2372], ["As", 0.6151, 0.375, 0.2372], ["As", 0.885, 0.125, 0.2372], ["As", 0.6151, 0.875, 0.2372], ["As", 0.885, 0.625, 0.2372], ["Ga", 0.0, 0.25, 0.1898], ["In", 0.25, 0.0, 0.1898], ["Ga", 0.0, 0.75, 0.1898], ["In", 0.25, 0.5, 0.1898], ["Ga", 0.5, 0.25, 0.1898], ["In", 0.75, 0.0, 0.1898], ["Ga", 0.5, 0.75, 0.1898], ["In", 0.75, 0.5, 0.1898], ["As", 0.1151, 0.125, 0.1423], ["As", 0.385, 0.375, 0.1423], ["As", 0.1151, 0.625, 0.1423], ["As", 0.385, 0.875, 0.1423], ["As", 0.6151, 0.125, 0.1423], ["As", 0.885, 0.375, 0.1423], ["As", 0.6151, 0.625, 0.1423], ["As", 0.885, 0.875, 0.1423], ["Ga", 0.0007, 0.0016, 0.0957], ["In", 0.2437, 0.2558, 0.0917], ["Ga", 0.9948, 0.504, 0.0976], ["In", 0.2492, 0.7532, 0.0946], ["Ga", 0.4932, 0.0081, 0.0946], ["In", 0.7416, 0.2565, 0.0924], ["Ga", 0.502, 0.5004, 0.0932], ["In", 0.7418, 0.7575, 0.0947], ["As", 0.1108, 0.3995, 0.0491], ["As", 0.3744, 0.1177, 0.046], ["As", 0.1217, 0.8848, 0.0473], ["As", 0.3863, 0.6347, 0.046], ["As", 0.6156, 0.3852, 0.0411], ["As", 0.8851, 0.1263, 0.0477], ["As", 0.6179, 0.8937, 0.0435], ["As", 0.8756, 0.6239, 0.0517], ["Ga", 0.0033, 0.2595, 0.0064], ["In", 0.2081, 0.0358, 0.9908], ["Ga", 0.007, 0.7403, 0.011], ["In", 0.2717, 0.4988, 0.9957], ["Ga", 0.47, 0.2662, 0.0028], ["In", 0.7844, 0.9798, 0.9962], ["Ga", 0.5108, 0.7603, 0.0004], ["In", 0.7529, 0.5307, 0.9902], ["O", 0.3936, 0.5375, 0.9376], ["O", 0.8209, 0.6177, 0.6309], ["O", 0.8964, 0.5436, 0.9472], ["O", 0.8391, 0.5244, 0.5257], ["O", 0.2727, 0.8454, 0.6161], ["O", 0.6123, 0.2655, 0.6584], ["Ti", 0.3477, 0.7188, 0.5812], ["Ti", 0.9704, 0.6265, 0.643], ["Ti", 0.9479, 0.598, 0.7454], ["O", 0.8536, 0.4913, 0.7769], ["O", 0.3368, 0.3046, 0.9006], ["O", 0.3892, 0.4047, 0.51], ["O", 0.9583, 0.332, 0.5037], ["Ti", 0.8115, 0.5154, 0.5821], ["O", 0.5429, 0.6413, 0.8759], ["O", 0.9381, 0.293, 0.9538], ["O", 0.4591, 0.7808, 0.5504], ["Ti", 0.9545, 0.9209, 0.9296], ["O", 0.5229, 0.2047, 0.951], ["Nd", 0.6421, 0.8545, 0.7775], ["O", 0.2825, 0.2708, 0.623], ["O", 0.0391, 0.5582, 0.7936], ["Ti", 0.5046, 0.3236, 0.8118], ["O", 0.4075, 0.1363, 0.6682], ["O", 0.6474, 0.4802, 0.9369], ["Ti", 0.5329, 0.8158, 0.6579], ["O", 0.0149, 0.8576, 0.8782], ["O", 0.5504, 0.4001, 0.8632], ["Ti", 0.5838, 0.6797, 0.5403], ["O", 0.8962, 0.6776, 0.8401], ["O", 0.258, 0.0871, 0.7311], ["O", 0.6383, 0.2957, 0.7789], ["O", 0.6238, 0.0459, 0.8115], ["O", 0.9657, 0.7624, 0.7584], ["O", 0.115, 0.8449, 0.6904], ["O", 0.0786, 1.0, 0.943], ["Ti", 0.1032, 0.1011, 0.7431], ["O", 0.0794, 0.7115, 0.6101], ["Ti", 0.1136, 0.8523, 0.6343], ["O", 0.1089, 0.617, 0.8875], ["O", 0.0548, 0.1746, 0.593], ["O", 0.8021, 0.6346, 0.718], ["Ti", 0.8967, 0.0551, 0.8129], ["O", 0.9467, 0.1288, 0.8609], ["Ti", 0.9589, 0.8669, 0.7123], ["O", 0.1933, 0.223, 0.5343], ["Ti", 0.4807, 0.2516, 0.6312], ["O", 0.4368, 0.578, 0.5611], ["O", 0.9894, 0.5254, 0.5943], ["O", 0.4585, 0.6903, 0.6341], ["Ti", 0.3436, 0.9805, 0.6373], ["O", 0.9879, 0.0235, 0.7071], ["O", 0.0087, 0.9615, 0.6212], ["O", 0.7983, 0.8731, 0.7171], ["O", 0.8509, 0.157, 0.5335], ["O", 0.6562, 0.664, 0.7931], ["Ti", 0.015, 0.2028, 0.5341], ["O", 0.0964, 0.6441, 0.977], ["O", 0.6989, 0.7719, 0.5311], ["Ti", 0.4459, 0.0425, 0.7275], ["Ti", 0.2212, 0.162, 0.588], ["O", 0.344, 0.3453, 0.8106], ["Ti", 0.9456, 0.2744, 0.8968], ["O", 0.5201, 0.1878, 0.5826], ["O", 0.3403, 0.0618, 0.5817], ["O", 0.494, 0.8617, 0.8414], ["Ti", 0.2202, 0.2725, 0.9414], ["O", 0.499, 0.1936, 0.8524], ["O", 0.581, 0.6034, 0.4909], ["Ti", 0.5292, 0.6032, 0.9322], ["Ti", 0.407, 0.8264, 0.886], ["O", 0.4569, 0.1765, 0.7694], ["Ti", 0.5342, 0.5478, 0.6224], ["Ti", 0.6076, 0.5653, 0.8303], ["Ti", 0.7697, 0.2849, 0.6485], ["O", 0.6725, 0.0943, 0.4827], ["O", 0.4638, 0.7709, 0.9412], ["O", 0.4514, 0.4078, 0.6136], ["Nd", 0.6836, 0.4751, 0.7349], ["O", 0.6702, 0.8011, 0.634], ["O", 0.4903, 0.9382, 0.6155], ["Ti", 0.9234, 0.5213, 0.8296], ["O", 0.6692, 0.0069, 0.5666], ["Ti", 0.6587, 0.1426, 0.7687], ["Ti", 0.3399, 0.4587, 0.57], ["Ti", 0.461, 0.0389, 0.829], ["Ti", 0.9623, 0.8004, 0.8208], ["Ti", 0.513, 0.0318, 0.5672], ["O", 0.2998, 0.3006, 0.7218], ["O", 0.6025, 0.0524, 0.724], ["O", 0.6159, 0.6535, 0.9809], ["O", 0.168, 0.439, 0.94], ["Ti", 0.7583, 0.7526, 0.6808], ["O", 0.0955, 0.1983, 0.6914], ["O", 0.3072, 0.0989, 0.8222], ["O", 0.6014, 0.5249, 0.6699], ["O", 0.0486, 0.0852, 0.502], ["O", 0.1253, 0.7811, 0.8165], ["O", 0.8575, 0.925, 0.493], ["Ti", 0.0046, 0.1, 0.6489], ["O", 0.1107, 0.2408, 0.899], ["O", 0.2558, 0.8859, 0.8883], ["Nd", 0.1526, 0.0611, 0.8685], ["O", 0.7875, 0.3725, 0.5993], ["O", 0.0158, 0.566, 0.6945], ["O", 0.8053, 0.3641, 0.6923], ["O", 0.6016, 0.773, 0.7084], ["O", 0.9155, 0.8318, 0.9762], ["O", 0.4396, 0.0139, 0.8887], ["O", 0.1407, 0.2003, 0.9886], ["O", 0.8416, 0.9082, 0.817], ["O", 0.2876, 0.1204, 0.9349], ["O", 0.2012, 0.0594, 0.6419], ["O", 0.8279, 0.0044, 0.9328], ["O", 0.0352, 0.0138, 0.7904], ["Ti", 0.1271, 0.5804, 0.5674], ["O", 0.9222, 0.7786, 0.6646], ["O", 0.8139, 0.1304, 0.773], ["Ti", 0.2555, 0.2074, 0.6819], ["O", 0.3189, 0.6946, 0.8668], ["O", 0.4124, 0.9196, 0.6877], ["Ti", 0.2951, 0.2224, 0.7791], ["O", 0.9721, 0.4168, 0.8714], ["O", 0.2297, 0.7103, 0.5419], ["O", 0.7843, 0.2802, 0.888], ["O", 0.8669, 0.1591, 0.646], ["O", 0.1353, 0.214, 0.781], ["O", 0.747, 0.5009, 0.8513], ["Ti", 0.4307, 0.1705, 0.9077], ["Nd", 0.2889, 0.4869, 0.8743], ["O", 0.4437, 0.9528, 0.773], ["O", 0.0706, 0.5982, 0.5087], ["O", 0.5252, 0.4792, 0.7905], ["Ti", 0.6897, 0.396, 0.8895], ["O", 0.2639, 0.5748, 0.6035], ["O", 0.3334, 0.3336, 0.987], ["Ti", 0.1716, 0.7582, 0.8689], ["Ti", 0.0432, 0.5479, 0.9357], ["Ti", 0.7645, 0.0312, 0.5239], ["O", 0.1924, 0.4459, 0.5496], ["O", 0.4703, 0.9991, 0.5146], ["O", 0.6495, 0.5706, 0.5815]]}, "structure_after_r2scan": {"lattice_angstrom": [[11.782, 0.0, 0.0], [0.0, 11.782, 0.0], [0.0, 0.0, 31.041]], "sites_fractional": [["Ga", 0.976, 0.9911, 0.4636], ["In", 0.2654, 0.2897, 0.4808], ["Ga", 0.9647, 0.4879, 0.4913], ["In", 0.1962, 0.7007, 0.4775], ["Ga", 0.5301, 0.0276, 0.4639], ["In", 0.7859, 0.2547, 0.4763], ["Ga", 0.4825, 0.4884, 0.4727], ["In", 0.7689, 0.7643, 0.4736], ["As", 0.1092, 0.3821, 0.4311], ["As", 0.3836, 0.1428, 0.4295], ["As", 0.1109, 0.8639, 0.4289], ["As", 0.3674, 0.6221, 0.4289], ["As", 0.6198, 0.3671, 0.4324], ["As", 0.886, 0.1316, 0.4178], ["As", 0.6133, 0.8664, 0.4256], ["As", 0.8873, 0.6195, 0.4302], ["Ga", 0.0113, 0.2575, 0.3786], ["In", 0.2521, 0.0021, 0.3828], ["Ga", 0.9966, 0.7442, 0.3794], ["In", 0.2431, 0.4934, 0.3794], ["Ga", 0.5029, 0.2514, 0.3797], ["In", 0.7443, 0.9956, 0.3784], ["Ga", 0.4926, 0.7454, 0.3803], ["In", 0.747, 0.4998, 0.3822], ["As", 0.1151, 0.125, 0.3321], ["As", 0.385, 0.375, 0.3321], ["As", 0.1151, 0.625, 0.3321], ["As", 0.385, 0.875, 0.3321], ["As", 0.6151, 0.125, 0.3321], ["As", 0.885, 0.375, 0.3321], ["As", 0.6151, 0.625, 0.3321], ["As", 0.885, 0.875, 0.3321], ["Ga", 0.0, 0.0, 0.2847], ["In", 0.25, 0.25, 0.2847], ["Ga", 0.0, 0.5, 0.2847], ["In", 0.25, 0.75, 0.2847], ["Ga", 0.5, 0.0, 0.2847], ["In", 0.75, 0.25, 0.2847], ["Ga", 0.5, 0.5, 0.2847], ["In", 0.75, 0.75, 0.2847], ["As", 0.1151, 0.375, 0.2372], ["As", 0.385, 0.125, 0.2372], ["As", 0.1151, 0.875, 0.2372], ["As", 0.385, 0.625, 0.2372], ["As", 0.6151, 0.375, 0.2372], ["As", 0.885, 0.125, 0.2372], ["As", 0.6151, 0.875, 0.2372], ["As", 0.885, 0.625, 0.2372], ["Ga", 0.0, 0.25, 0.1898], ["In", 0.25, 0.0, 0.1898], ["Ga", 0.0, 0.75, 0.1898], ["In", 0.25, 0.5, 0.1898], ["Ga", 0.5, 0.25, 0.1898], ["In", 0.75, 0.0, 0.1898], ["Ga", 0.5, 0.75, 0.1898], ["In", 0.75, 0.5, 0.1898], ["As", 0.1151, 0.125, 0.1423], ["As", 0.385, 0.375, 0.1423], ["As", 0.1151, 0.625, 0.1423], ["As", 0.385, 0.875, 0.1423], ["As", 0.6151, 0.125, 0.1423], ["As", 0.885, 0.375, 0.1423], ["As", 0.6151, 0.625, 0.1423], ["As", 0.885, 0.875, 0.1423], ["Ga", 0.0028, 0.9986, 0.0959], ["In", 0.248, 0.2502, 0.0921], ["Ga", 0.999, 0.5002, 0.0974], ["In", 0.2539, 0.7482, 0.0948], ["Ga", 0.497, 0.0037, 0.0948], ["In", 0.745, 0.2527, 0.0925], ["Ga", 0.5065, 0.4967, 0.0929], ["In", 0.7452, 0.7536, 0.0946], ["As", 0.1154, 0.3929, 0.0489], ["As", 0.3759, 0.1085, 0.0463], ["As", 0.1228, 0.878, 0.0483], ["As", 0.3919, 0.6297, 0.046], ["As", 0.6195, 0.379, 0.0406], ["As", 0.8872, 0.1199, 0.0477], ["As", 0.6218, 0.8886, 0.0432], ["As", 0.8777, 0.6171, 0.0519], ["Ga", 0.0091, 0.2497, 0.0068], ["In", 0.2115, 0.0226, 0.9911], ["Ga", 0.0094, 0.7334, 0.0121], ["In", 0.2806, 0.4869, 0.9977], ["Ga", 0.4745, 0.2545, 0.0036], ["In", 0.7898, 0.9707, 0.9966], ["Ga", 0.5198, 0.7505, 0.0003], ["In", 0.7602, 0.5202, 0.9899], ["O", 0.4011, 0.5258, 0.9399], ["O", 0.8212, 0.6092, 0.632], ["O", 0.9052, 0.5301, 0.9475], ["O", 0.8402, 0.5172, 0.5277], ["O", 0.2782, 0.8345, 0.6199], ["O", 0.6076, 0.2557, 0.6571], ["Ti", 0.3499, 0.713, 0.5825], ["Ti", 0.9711, 0.62, 0.6437], ["Ti", 0.9468, 0.5808, 0.7456], ["O", 0.8498, 0.4762, 0.7765], ["O", 0.3428, 0.2912, 0.902], ["O", 0.3884, 0.4019, 0.5104], ["O", 0.9586, 0.3268, 0.5056], ["Ti", 0.8109, 0.508, 0.584], ["O", 0.5462, 0.6206, 0.8761], ["O", 0.9436, 0.2808, 0.954], ["O", 0.4648, 0.7737, 0.5525], ["Ti", 0.9569, 0.9107, 0.9293], ["O", 0.5259, 0.1916, 0.9517], ["Nd", 0.6416, 0.8424, 0.7793], ["O", 0.2767, 0.2569, 0.6261], ["O", 0.0388, 0.5368, 0.7922], ["Ti", 0.5065, 0.3074, 0.8116], ["O", 0.4052, 0.1286, 0.6708], ["O", 0.6534, 0.466, 0.937], ["Ti", 0.5334, 0.8076, 0.6598], ["O", 0.0203, 0.8415, 0.879], ["O", 0.5545, 0.3819, 0.8636], ["Ti", 0.5867, 0.6696, 0.5424], ["O", 0.9035, 0.6534, 0.8441], ["O", 0.253, 0.0768, 0.7335], ["O", 0.645, 0.2756, 0.7806], ["O", 0.6328, 0.0341, 0.8118], ["O", 0.9661, 0.7421, 0.7604], ["O", 0.114, 0.8312, 0.693], ["O", 0.0827, 0.9872, 0.943], ["Ti", 0.1005, 0.0901, 0.7457], ["O", 0.0803, 0.7086, 0.6126], ["Ti", 0.1196, 0.8483, 0.6374], ["O", 0.1218, 0.599, 0.8889], ["O", 0.0525, 0.1632, 0.5954], ["O", 0.7961, 0.6177, 0.7189], ["Ti", 0.9072, 0.0302, 0.8168], ["O", 0.9564, 0.1023, 0.8656], ["Ti", 0.9581, 0.8529, 0.7158], ["O", 0.1924, 0.2178, 0.537], ["Ti", 0.4748, 0.2413, 0.631], ["O", 0.4379, 0.5719, 0.5624], ["O", 0.992, 0.5217, 0.5952], ["O", 0.4612, 0.6804, 0.6362], ["Ti", 0.3453, 0.9729, 0.64], ["O", 0.9855, 0.0097, 0.7098], ["O", 0.0045, 0.9491, 0.6246], ["O", 0.797, 0.8581, 0.7236], ["O", 0.8459, 0.1552, 0.5359], ["O", 0.6619, 0.6538, 0.7958], ["Ti", 0.0102, 0.1975, 0.5367], ["O", 0.1009, 0.638, 0.9783], ["O", 0.7059, 0.7569, 0.5344], ["Ti", 0.4578, 0.0419, 0.7284], ["Ti", 0.2166, 0.1507, 0.5895], ["O", 0.3461, 0.3336, 0.814], ["Ti", 0.9496, 0.2548, 0.8975], ["O", 0.5161, 0.1774, 0.5824], ["O", 0.3374, 0.051, 0.5843], ["O", 0.4984, 0.8492, 0.8413], ["Ti", 0.2246, 0.2592, 0.9422], ["O", 0.5041, 0.1777, 0.8524], ["O", 0.5814, 0.5971, 0.4922], ["Ti", 0.537, 0.5908, 0.9328], ["Ti", 0.4123, 0.8179, 0.8873], ["O", 0.4495, 0.1737, 0.7681], ["Ti", 0.5321, 0.5367, 0.6247], ["Ti", 0.6148, 0.5487, 0.8304], ["Ti", 0.7661, 0.2702, 0.6493], ["O", 0.6676, 0.096, 0.4843], ["O", 0.4718, 0.7597, 0.941], ["O", 0.4456, 0.3983, 0.614], ["Nd", 0.6842, 0.4566, 0.7353], ["O", 0.6719, 0.7913, 0.6373], ["O", 0.4913, 0.929, 0.6171], ["Ti", 0.924, 0.4988, 0.8291], ["O", 0.6652, 0.9957, 0.566], ["Ti", 0.6822, 0.1282, 0.7705], ["Ti", 0.3393, 0.4541, 0.5696], ["Ti", 0.4663, 0.0245, 0.8302], ["Ti", 0.9671, 0.7761, 0.8232], ["Ti", 0.5093, 0.0209, 0.5679], ["O", 0.2879, 0.2918, 0.725], ["O", 0.6126, 0.0512, 0.725], ["O", 0.6261, 0.6454, 0.9801], ["O", 0.1755, 0.4266, 0.9414], ["Ti", 0.7558, 0.7408, 0.685], ["O", 0.0907, 0.1847, 0.6934], ["O", 0.312, 0.0863, 0.8247], ["O", 0.5976, 0.5106, 0.6723], ["O", 0.0435, 0.078, 0.5057], ["O", 0.129, 0.7569, 0.8179], ["O", 0.8526, 0.9239, 0.4935], ["Ti", 0.9997, 0.0864, 0.6513], ["O", 0.1167, 0.227, 0.8998], ["O", 0.2596, 0.8738, 0.8896], ["Nd", 0.1585, 0.0468, 0.8712], ["O", 0.7937, 0.3647, 0.6027], ["O", 0.013, 0.551, 0.6942], ["O", 0.7987, 0.3379, 0.6963], ["O", 0.5992, 0.7642, 0.7112], ["O", 0.9183, 0.8247, 0.9768], ["O", 0.4463, 0.9982, 0.89], ["O", 0.1452, 0.1875, 0.9892], ["O", 0.8458, 0.8858, 0.8191], ["O", 0.2916, 0.1062, 0.9348], ["O", 0.1981, 0.0404, 0.6444], ["O", 0.8306, 0.9945, 0.933], ["O", 0.0438, 0.9916, 0.7935], ["Ti", 0.1275, 0.5788, 0.5685], ["O", 0.9169, 0.7677, 0.6689], ["O", 0.8359, 0.1154, 0.7767], ["Ti", 0.2503, 0.1973, 0.6849], ["O", 0.3265, 0.6833, 0.8684], ["O", 0.4194, 0.9154, 0.69], ["Ti", 0.2913, 0.2119, 0.7821], ["O", 0.9737, 0.3917, 0.8685], ["O", 0.2319, 0.709, 0.5432], ["O", 0.7875, 0.2607, 0.8894], ["O", 0.8607, 0.143, 0.6469], ["O", 0.1317, 0.1988, 0.7855], ["O", 0.7512, 0.4816, 0.8518], ["Ti", 0.4347, 0.1578, 0.9083], ["Nd", 0.2976, 0.4768, 0.8787], ["O", 0.4551, 0.9477, 0.7735], ["O", 0.0701, 0.5973, 0.5103], ["O", 0.5361, 0.4604, 0.7898], ["Ti", 0.693, 0.377, 0.8903], ["O", 0.2648, 0.5714, 0.6039], ["O", 0.3382, 0.3216, 0.988], ["Ti", 0.179, 0.7428, 0.8704], ["Ti", 0.0527, 0.5379, 0.9383], ["Ti", 0.7608, 0.0295, 0.5243], ["O", 0.192, 0.4438, 0.5497], ["O", 0.4647, 0.9926, 0.515], ["O", 0.6482, 0.5576, 0.584]]}, "definitions": "The barrier for holes is the channel's valence edge less the insulator's, and that for electrons is the insulator's conduction edge less the channel's. By our own rule, the glass's valence edge passes over one filled level for every 20 anions, which in oxides usually puts it 0.2 to 0.7 eV under the highest, and with nitrogen can put it further. Its conduction edge passes over up to as many empty levels that are spread over fewer than ten atoms.", "run_times": ["r²SCAN and HSE06 on the channel's crystal in our DFT code (8 atoms): 279 s on 16 vCPUs (AMD EPYC).", "melt, quench and vibrations of the glass with PET-MAD, 6 runs (103 atoms): 1,060 to 2,554 s each on 4 vCPUs (AMD EPYC, Intel Xeon).", "r²SCAN relaxation of the glass in our DFT code, 6 runs (103 atoms): 298 to 1,208 s each on 16 vCPUs (AMD EPYC, Intel Xeon).", "levels of the glass in our DFT code, once with HSE06 and twice with dielectric-dependent PBE0, 6 runs (103 atoms): 319 to 712 s each on 16 vCPUs (AMD EPYC, Intel Xeon).", "melt and quench of the insulator on the channel with PET-MAD, 10 runs (230 atoms): 731 to 1,534 s each on 16 vCPUs (AMD EPYC, Intel Xeon).", "r²SCAN relaxation of the stack in our DFT code, 10 runs (230 atoms): 352 to 694 s each on 16 vCPUs (Intel Xeon)."]}